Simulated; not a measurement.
{"property": "core-level binding energies and their shifts (XPS)", "surface": "Ir(111), with a quarter layer of O in fcc hollows (2×2)", "species": "TaF5 (tantalum pentafluoride), adsorbed whole. Its Ta is bonded to 1 O of the surface; 2 of its F are each bonded to 1 Ir of the surface. Within the slab 2 Ir–O bonds opened.", "structure_from": "r²SCAN+rVV10 in our DFT code relaxed it, after a search with a learned potential. It's the lowest structure found in which the adsorbate stays whole, and its reactions, which may lead lower, weren't searched for. In that functional it lies at -1.53 eV from the clean slab and the free adsorbate.", "series": ["Core levels after adsorption of compounds of Ta on Ir(111), with a quarter layer of O in fcc hollows (2×2), changing the ligands"], "slab": "The slab was cut from the bulk crystal, with 4 atomic layers. The lowest 2 are held at the bulk's places. Here its cell has 64 Ir, 4 O, Ta and 5 F in all, on 1.02 nm², which makes 0.98 of the added species per nm².", "definition": "A binding energy is the energy that takes one electron out of that atom's core shell, with the other electrons relaxed and the nuclei held, as in the main line of an X-ray photoelectron spectrum (XPS). It counts from the Fermi level. For a shift from a gas, the clean face's work function is added. A shift is this line less the other, so that a positive one is a higher binding energy. Its initial-state part is the change in the depth of the shell's Kohn–Sham level without a hole, and its final-state part is the rest, which is negative where the hole is better screened. Satellites, multiplets and vibrations are left out.", "method": "Plane-wave PAW DFT in VASP 6.6.1, in r²SCAN, RPBE and PBEsol, all on that one structure, with a cutoff of 450 eV, real-space projectors, Gaussian smearing of 0.15 eV, a shifted 3×3 mesh, and the Coulomb kernel cut off across the vacuum. The PAW files are Ir, O, Ta_pv and F. Each energy is the difference of two self-consistent total energies, with and without the hole (ΔSCF). The hole is spherical and has no spin, and the rest of the core is frozen. The runs have no spin. The electron goes to the Fermi level. Our own classical correction, for a charge and its mirror image with the calculated dipole, takes out the repulsion of the hole's periodic images. Charges are Bader's, from critic2, and count the hole's own. They're only a rough guide to a shift, since a hole makes its atom's basin swell, and the border between two atoms of one element moves easily. So a species' gain of Bader electrons overstates what the hole draws from the slab, most of all where its atom is bonded to the surface. A bond here is a distance within about 0.4 Å of the sum of two covalent radii.", "scale": "The calculation gives only differences, so each functional is made to match one measured line of each element, which no shift depends on: Ta 4f7/2 at 21.6 eV from the Fermi level in tantalum (as given by the X-Ray Data Booklet); F 1s at 694.31 eV in HF gas (as given by Beach, 1985); Ir 4f7/2 at 60.8 eV from the Fermi level in iridium (as given by the X-Ray Data Booklet); O 1s at 539.9 eV in H2O gas (as given by Ozaki et al., 2016).", "known_errors": "Our lab check was on faces of metals, clean and with atoms or small molecules. r²SCAN missed 19 measured shifts of the substrate's own top atoms by 0.07 eV on average, or 20% of their mean size (RPBE by 0.06 eV and PBEsol by 0.06 eV), and by 0.1 at most, and had the right sign in 15 of the 15 of 0.2 eV or more. It missed 34 binding energies by 0.20 eV on average, or 0.05% (RPBE by 0.26 eV and PBEsol by 0.27 eV), and by 0.7 at most. In a change of those from one species or surface to another it missed by 0.29 eV, or 23% of the changes' mean size. That met our own marks. It had no case like this one, with such a species on this sort of substrate, so these values' errors may be larger. A transition metal's own line in a compound is less sure: r²SCAN missed 6 measured shifts of Ti, Cr, Fe and Co between gases by 0.45 eV on average, or 18% (HSE06 by 0.30 eV). The scale of Ta is set in a metallic crystal, and carries over to other materials less well. On such scales r²SCAN's binding energies of gases were off from measurements by -0.1 to +0.1 eV for Sn, -1.2 to -0.3 eV for Ti, -1.1 to -0.3 eV for Cr, +0.3 to +0.4 eV for Fe and +0.2 to +0.9 eV for Co (at most 0.3%), and no other element was tested. A distance between such a line and another element's has that error too, and shifts between like compounds should be surer. On the molecules by which we chose the PAW files, r²SCAN's shifts differed on average from those of all-electron PySCF, whose whole core relaxes, by 0.19 eV for Ta (6%; 3 molecules; 0.07 eV in the final-state part alone), 0.03 eV for F (3%; 8 molecules; 0.01 eV in the final-state part alone) and 0.03 eV for O (2%; 8 molecules; 0.05 eV in the final-state part alone). No all-electron calculation has tested the frozen core of Ir. In tests on Al, Cu or Ru, a line moved by 0.02 eV on average and 0.07 at most with the holes twice as far apart, at the same coverage (6 holes, in PBEsol); by 0.01 eV on average and 0.02 at most with a finer k-mesh (6 holes, in PBEsol); by 0.04 eV on average and 0.14 at most with a cutoff of 600 eV and exact projectors (6 holes, in r²SCAN). At the top of a tall species the holes' distance moved one by 0.11 eV. No thicker slab of a metal was tested. No shift of a surface species from a free molecule was checked against measurements, and such a one also has the error of the face's vacuum level. The lines are for this coverage, and include the field of the species in the other cells. In three PBEsol tests outside metals, a quarter of the coverage moved a line by 0.14 to 0.37 eV, or 14 to 27% of the species' change to the vacuum level. A line also depends on its structure: bonds 0.02 Å shorter moved one molecule's Hf 4f by 0.22 eV.", "substrate": {"about": "Its own lines are of a hole in a supercell of 64 atoms of the bulk crystal, at the slab's calculated lattice. The scales' crystals have lattices of their own, so even a pure metal's line can differ a little from the one that sets its scale.", "binding_energy_eV": {"Ir 4f7/2": {"r²SCAN": 60.81, "RPBE": 60.81, "PBEsol": 60.81}}, "clean_face's_work_function_eV": {"r²SCAN": 5.71, "RPBE": 5.47, "PBEsol": 5.73}, "work_function_with_the_species_in_r²SCAN_eV": 6.77}, "lines": [{"line": "Ta 4f7/2", "atom": "Ta1", "which_is": "Ta in TaF5, bonded to 5 F, and to O of the surface", "atoms_like_it_with_itself": 1, "bond_lengths_ang": {"F": [1.85, 1.85, 1.88, 2.08, 2.09], "surface O": [1.88]}, "height_over_the_clean_face's_outermost_heavy_atom_ang": 2.1, "binding_energy_eV": {"r²SCAN": 25.66, "RPBE": 25.31, "PBEsol": 25.15}, "shifts": [{"from": "free TaF5's Ta bonded to 5 F", "eV": {"r²SCAN": -4.61, "RPBE": -4.55, "PBEsol": -4.45}, "initial-state_part_in_r²SCAN_eV": -1.52, "final-state_part_in_r²SCAN_eV": -3.09}], "in_r²SCAN": {"bader_charge_without_and_with_the_hole_e": [3.06, 2.89], "species'_gain_of_bader_electrons_with_the_hole": 0.86, "correction_for_the_hole's_images_already_included_eV": -0.03}}, {"line": "F 1s", "atom": "F2", "which_is": "F in TaF5, bonded to Ta, and to Ir of the surface", "atoms_like_it_with_itself": 2, "bond_lengths_ang": {"Ta": [2.08], "surface Ir": [2.12]}, "height_over_the_clean_face's_outermost_heavy_atom_ang": 0.9, "binding_energy_eV": {"r²SCAN": 683.61, "RPBE": 683.59, "PBEsol": 683.69}, "shifts": [{"from": "free TaF5's F bonded to Ta (the mean of 5 such atoms, at 693.10 eV in r²SCAN, which lie from 692.56 to 693.46)", "eV": {"r²SCAN": -3.78, "RPBE": -3.82, "PBEsol": -3.66}, "initial-state_part_in_r²SCAN_eV": -0.84, "final-state_part_in_r²SCAN_eV": -2.94}], "in_r²SCAN": {"bader_charge_without_and_with_the_hole_e": [-0.68, -0.03], "species'_gain_of_bader_electrons_with_the_hole": 0.4, "range_of_the_like_atoms'_initial-state_shifts_from_this_one_eV": [0.0, 0.06], "correction_for_the_hole's_images_already_included_eV": -0.03}}, {"line": "F 1s", "atom": "F3", "which_is": "F in TaF5, bonded to Ta", "atoms_like_it_with_itself": 1, "bond_lengths_ang": {"Ta": [1.88]}, "height_over_the_clean_face's_outermost_heavy_atom_ang": 2.9, "binding_energy_eV": {"r²SCAN": 683.51, "RPBE": 683.57, "PBEsol": 683.58}, "shifts": [{"from": "free TaF5's F bonded to Ta (the mean of 5 such atoms, at 693.10 eV in r²SCAN, which lie from 692.56 to 693.46)", "eV": {"r²SCAN": -3.88, "RPBE": -3.84, "PBEsol": -3.77}, "initial-state_part_in_r²SCAN_eV": -1.83, "final-state_part_in_r²SCAN_eV": -2.05}], "in_r²SCAN": {"bader_charge_without_and_with_the_hole_e": [-0.64, 0.04], "species'_gain_of_bader_electrons_with_the_hole": 0.53, "correction_for_the_hole's_images_already_included_eV": -0.21}}, {"line": "F 1s", "atom": "F4", "which_is": "F in TaF5, bonded to Ta", "atoms_like_it_with_itself": 2, "bond_lengths_ang": {"Ta": [1.85]}, "height_over_the_clean_face's_outermost_heavy_atom_ang": 3.1, "binding_energy_eV": {"r²SCAN": 684.27, "RPBE": 684.31, "PBEsol": 684.31}, "shifts": [{"from": "free TaF5's F bonded to Ta (the mean of 5 such atoms, at 693.10 eV in r²SCAN, which lie from 692.56 to 693.46)", "eV": {"r²SCAN": -3.12, "RPBE": -3.09, "PBEsol": -3.04}, "initial-state_part_in_r²SCAN_eV": -1.15, "final-state_part_in_r²SCAN_eV": -1.97}], "in_r²SCAN": {"bader_charge_without_and_with_the_hole_e": [-0.62, 0.05], "species'_gain_of_bader_electrons_with_the_hole": 0.49, "correction_for_the_hole's_images_already_included_eV": -0.23}}, {"line": "Ir 4f7/2", "atom": "Ir5", "which_is": "surface Ir bonded to 9 Ir, and to F of the species", "atoms_like_it_with_itself": 2, "bond_lengths_ang": {"Ir": "2.66 to 2.75", "species F": [2.09]}, "height_over_the_clean_face's_outermost_heavy_atom_ang": -1.2, "binding_energy_eV": {"r²SCAN": 60.55, "RPBE": 60.55, "PBEsol": 60.56}, "shifts": [{"from": "the substrate's own line", "eV": {"r²SCAN": -0.26, "RPBE": -0.26, "PBEsol": -0.24}, "initial-state_part_in_r²SCAN_eV": -0.26, "final-state_part_in_r²SCAN_eV": 0.0}], "in_r²SCAN": {"bader_charge_without_and_with_the_hole_e": [0.21, 0.04], "range_of_the_like_atoms'_initial-state_shifts_from_this_one_eV": [0.0, 0.23], "correction_for_the_hole's_images_already_included_eV": 0.0}}, {"line": "O 1s", "atom": "O6", "which_is": "surface O bonded to Ir, and to Ta of the species", "atoms_like_it_with_itself": 1, "bond_lengths_ang": {"Ir": [1.96], "species Ta": [1.88]}, "height_over_the_clean_face's_outermost_heavy_atom_ang": 0.7, "binding_energy_eV": {"r²SCAN": 529.16, "RPBE": 529.24, "PBEsol": 529.43}, "in_r²SCAN": {"bader_charge_without_and_with_the_hole_e": [-1.0, -0.67], "correction_for_the_hole's_images_already_included_eV": -0.05}}], "agreement_of_the_functionals": {"shifts_whose_sign_they_agree_on": 5, "shifts_whose_sign_they_disagree_on": 0, "their_mean_span": "0.11 eV, or 3% of the shifts' mean size"}, "clean_face's_top_atoms'_binding_energies_in_r²SCAN_eV": ["O bonded to 3 Ir, 0.0 Å deep: 530.22", "Ir bonded to O and 9 Ir, 1.2 Å deep: 60.71", "Ir bonded to 9 Ir, 1.3 Å deep: 60.08", "Ir bonded to 12 Ir, 3.4 Å deep: 60.88"], "structure": {"about": "In Å, with z along the outward normal. The atoms with lines are numbered, and the rest of the species and the slab's nearest atoms follow.", "cell_ang": [[10.844, 0.0, 0.0], [-5.422, 9.391, 0.0], [0.0, 0.0, 21.0]], "atoms": ["Ta1 0.00 0.00 0.00", "F2 -1.36 -0.96 -1.24", "F3 0.00 -1.70 0.80", "F4 1.41 0.70 0.97", "Ir5 1.36 -1.01 -3.35", "O6 -0.01 1.27 -1.38", "F -1.39 0.71 0.99", "F 1.35 -0.97 -1.26", "Ir 0.01 1.36 -3.34", "Ir -1.38 -1.03 -3.36", "Ir 0.01 -0.22 -5.50", "Ir 1.36 -2.56 -5.53", "Ir 2.71 -0.23 -5.54", "Ir 2.78 -3.34 -3.31", "Ir 4.09 -1.07 -3.31", "Ir -0.05 -3.36 -3.32", "Ir 2.71 1.38 -3.33", "O 4.07 0.54 -2.09", "O 1.37 -4.13 -2.09", "Ir 1.38 3.66 -3.32", "Ir -2.75 1.36 -3.40", "Ir -1.35 3.67 -3.38", "Ir -2.67 -3.35 -3.32", "Ir -4.04 -0.99 -3.38"]}, "run_times": ["the ground state of a slab in VASP, in PBEsol and then RPBE and then r²SCAN (74 atoms): 2,332 s on 16 vCPUs (Intel Xeon).", "a core hole of a slab in VASP, in PBEsol and then RPBE and then r²SCAN, 6 runs (74 atoms): 1,369 to 4,244 s each on 16 vCPUs (AMD EPYC, Intel Xeon)."]}